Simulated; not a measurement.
{"formula": "CeSc(BO3)2", "space_group": "R-3", "property": "magnetic ground state among collinear orders", "method": {"name": "r²SCAN+U (U = 1 eV on Ce)", "program": "dft", "known_error": "On oxides and halides of Ce and uranium we have tested it on only two measured magnets, which are too few to give its error."}, "notes": ["The moments are spins alone, and a site's is that within a sphere whose radius is about 0.4 of its atom's shortest bond.", "The electrons with a U may settle in several states, and this is the lowest that a search found in this cell. The moment on Ce is the spin alone, without the orbital moment, which opposes the spin and is usually larger.", "In our tests on UO₂, CeO₂ and CeF₃, the gap in r²SCAN+U was about 1 to 3 eV too narrow (against the measured gaps in Chen and Kaltsoyannis, J. Phys. Chem. C 126, 11426, 2022; Lukens et al., Chemical Science, 2023; and Itoh et al., Journal of Luminescence, 2009)."], "caution": "Some of these results are doubtful; see the notes after them.", "structure": {"cell": {"a": 4.96, "c": 16.428}, "sites": [["Ce", "3a", 0, 0, 0], ["Sc", "3b", 0, 0, 0.5], ["B", "6c", 0, 0, 0.2418], ["O", "18f", 0.0386, 0.2947, 0.2438]], "relaxed_in": "r²SCAN+U (U = 1 eV on Ce)", "starting_structure": "a calculated one from the Alexandria database"}, "values": {"magnetic_order": "ferromagnetic", "kind_of_order_is_decided_in_this_method": false, "net_moment_μB_per_formula_unit": 1.0, "magnetisation_T": 0.1, "site_moments_μB": {"Ce": 0.96}}, "ground_state": {"method": "r²SCAN+U", "program": "dft", "energy_above_hull_meV_per_atom": 7}, "notes_on_the_results": {"notes": ["The lowest orders that were compared lie within 1 meV per magnetic atom of each other, so in this method the crystal would order only below about 10 K, if at all, unless other pairs of spins couple more strongly.", "The magnetic order is undecided, since the lowest states are too close to rank with confidence. One of them has opposed spins and no net moment, and the values are for another.", "This is the lowest state found from five collinear starts. With the full k-points, and relaxed only where that promised a gain, the best other state, in which the share of Ce–Ce pairs that are opposed is none at 4.96 Å and all at 6.18 Å, lies within 0.1 meV per Ce of it. The gap depends on the order: in r²SCAN+U and on the same k-points, another state, with opposed spins and no net moment, has a gap that is 0.06 eV wider."]}}